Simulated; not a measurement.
{"formula": "LuPaO4", "space_group": "P4/mmm", "property": "band gap", "method": {"name": "HSE06, without phonons or spin–orbit coupling, but for the values that name the coupling", "program": "dft", "known_error": "In our three tests on gaps that end in an empty f level, HSE06 without spin–orbit coupling lay 0 to 1.1 eV above the measured optical gap."}, "notes": ["The change that spin–orbit coupling makes to the gap is from HSE06 made self-consistent with it.", "The remaining notes are on the crystal's structure and ground state.", "Few compounds of Pa have been made, so a missing competing phase is likelier than usual."], "structure": {"cell": {"a": 3.768, "c": 5.298}, "sites": [["Lu", "1a", 0, 0, 0], ["Pa", "1d", 0.5, 0.5, 0.5], ["O", "4i", 0, 0.5, 0.2556]], "relaxed_in": "r²SCAN", "starting_structure": "a calculated one from the Materials Project"}, "values": {"band_gap_eV": 3.95, "gap_type": "indirect", "valence_top_at": "M", "conduction_bottom_at": "A", "least_direct_gap_eV": 4.2, "least_direct_gap_at": "A", "band_gap_with_spin_orbit_eV": 3.9, "least_direct_gap_with_spin_orbit_eV": 4.16}, "ground_state": {"method": "r²SCAN", "program": "dft", "energy_above_hull_meV_per_atom": 0, "band_gap_eV": 2.55, "band_gap_with_spin_orbit_eV": 2.43, "magnetic_order": "none"}, "run_times": {"this_property": ["HSE06 single point with band energies (6 atoms, 108 k-points, bands at 4 k-points): 66 s on 16 vCPUs (Intel Xeon).", "HSE06 single point (6 atoms, 64 k-points): 10 s on 16 vCPUs (AMD EPYC).", "HSE06+SOC single point (6 atoms, 64 k-points): 32 s on 16 vCPUs (AMD EPYC).", "Together these used 29 vCPU-minutes."]}}